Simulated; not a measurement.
{"series": "The residual resistivity of CoSi (B20) with defects, about 6 for each 100 of all the crystal's sites", "what_changes": "the defect", "about": "These values are gathered from the members' own records, and the series may have further members that aren't given here. A pair of members is compared in the methods that have both. The methods disagree on it if two put it in opposite orders, each by more than any stated margin, and it's otherwise too close to tell if one is within that margin. Signs are counted likewise. A percentage is null where the mean size is within the margin. Agreement between methods doesn't show that they're right.", "quantities": [{"quantity": "the residual resistivity, in µΩ·cm", "methods_and_checks": [{"for": ["B on sites of Si", "C on sites of Si", "Co on sites of Si", "Ge on sites of Si", "P on sites of Si", "Si on sites of Co", "vacancies on sites of Co", "vacancies on sites of Si"], "about": "The Kubo–Greenwood formula on plane-wave DFT in VASP, with our own extrapolation from an added scattering rate η to none, in three random supercells of about 200 sites, with their atoms at rest after relaxations by a learned potential and then PBEsol. The cells' scatter leaves a value unsure by several per cent or more, in all the methods alike, so close members' order is unsure. We didn't calculate whether a crystal would hold so much disorder. We compared about 680 of our results with about 3 defects for each 100 sites, in PBEsol, with the dilute limit by another method and program, which they needn't match exactly. In hosts with ample carriers, about 530 defects with no spin gave a median of 0.99 times that limit, with four fifths between 0.78 and 1.22 times, and all between 0.3 and 2.5. Another 70 weak scatterers, whose limit is under 5 µΩ·cm, gave 0.8 to 2.3 times, and 34 that were run with spin 0.2 to 1.9. In semimetals and other hosts with few carriers, 46 gave 0.1 to 3.3 times. That leaves out the cases that we call unresolved and ten whose guests lay in another place, and no larger amount was compared. The functionals share these errors, so their spread is no bound on them. This method narrowly passed its lab check on crystals. r²SCAN (or PBEsol, for three with moments) was off by a factor of 1.32 on average, where our limit for passing is 1.35, against the measured residual resistivities of 21 crystals with 2 to 26% of vacancies or solutes. It gave 0.6 to 1.3 times the measured value, but 3.5 times for one nitride whose perfect crystal is unstable. It put in the right order all ten pairs that differ only in amount, and whose measured values differ by over 20%. None had interstitials or exchanged atoms, and none was of NiAl, TiN, Ru, Mo, Rh or Ir."}, {"for": ["C between the sites", "H between the sites", "N between the sites", "O between the sites"], "about": "The Kubo–Greenwood formula on plane-wave DFT in VASP, with our own extrapolation from an added scattering rate η to none, in three random supercells of about 200 sites, with their atoms at rest after relaxations by a learned potential and then PBEsol. That potential alone chose the place between the sites. The cells' scatter leaves a value unsure by several per cent or more, in all the methods alike, so close members' order is unsure. We didn't calculate whether a crystal would hold so much disorder. We compared about 680 of our results with about 3 defects for each 100 sites, in PBEsol, with the dilute limit by another method and program, which they needn't match exactly. In hosts with ample carriers, about 530 defects with no spin gave a median of 0.99 times that limit, with four fifths between 0.78 and 1.22 times, and all between 0.3 and 2.5. Another 70 weak scatterers, whose limit is under 5 µΩ·cm, gave 0.8 to 2.3 times, and 34 that were run with spin 0.2 to 1.9. In semimetals and other hosts with few carriers, 46 gave 0.1 to 3.3 times. That leaves out the cases that we call unresolved and ten whose guests lay in another place, and no larger amount was compared. The functionals share these errors, so their spread is no bound on them. This method narrowly passed its lab check on crystals. r²SCAN (or PBEsol, for three with moments) was off by a factor of 1.32 on average, where our limit for passing is 1.35, against the measured residual resistivities of 21 crystals with 2 to 26% of vacancies or solutes. It gave 0.6 to 1.3 times the measured value, but 3.5 times for one nitride whose perfect crystal is unstable. It put in the right order all ten pairs that differ only in amount, and whose measured values differ by over 20%. None had interstitials or exchanged atoms, and none was of NiAl, TiN, Ru, Mo, Rh or Ir."}], "members": [{"member": "B on sites of Si", "note": "This method couldn't resolve the resistivity, so none is given. The perfect crystal should give zero, but on average over the functionals it gives over half as much as these cells, as the fit can take low transitions between a crystal's own bands for scattering."}, {"member": "C between the sites", "note": "Its moments began parallel, and its electrons' spins never flip. Unaligned moments or spin–orbit coupling could raise the value. r²SCAN tends to overestimate metals' moments. Above about 300 µΩ·cm, localisation and the functionals' too small gaps matter, so the true value may be far higher. The perfect crystal should give zero, but gives 310 µΩ·cm in PBEsol, 370 µΩ·cm in r²SCAN and 290 µΩ·cm in LDA, as the fit can take low transitions between a crystal's own bands for scattering. But these cells' spectrum in PBEsol is flat on average up to 0.3 eV, and each method's value is within 10% of what its lowest 0.05 eV gives with no fit, so the fit probably doesn't err so here. The perfect crystal has few or slow carriers, which so few k-points sample poorly, so with few or weak defects the value may be off severalfold. A cell changed its shape by 3%, which a film's surroundings might not allow. A relaxation stopped early, with forces of up to 0.46 eV/Å and pressures of up to 0.5 GPa.", "PBEsol": 368.0, "r²SCAN": 405.0, "LDA": 364.0}, {"member": "C on sites of Si", "note": "This method couldn't resolve the resistivity, so none is given. The perfect crystal should give zero, but on average over the functionals it gives over half as much as these cells, as the fit can take low transitions between a crystal's own bands for scattering."}, {"member": "Co on sites of Si", "note": "This method couldn't resolve the resistivity, so none is given. The perfect crystal should give zero, but on average over the functionals it gives over half as much as these cells, as the fit can take low transitions between a crystal's own bands for scattering. "}, {"member": "Ge on sites of Si", "note": "This method couldn't resolve the resistivity, so none is given. The perfect crystal should give zero, but on average over the functionals it gives over half as much as these cells, as the fit can take low transitions between a crystal's own bands for scattering."}, {"member": "H between the sites", "note": "This method couldn't resolve the resistivity, so none is given. The perfect crystal should give zero, but on average over the functionals it gives over half as much as these cells, as the fit can take low transitions between a crystal's own bands for scattering."}, {"member": "N between the sites", "note": "Its moments began parallel, and its electrons' spins never flip. Unaligned moments or spin–orbit coupling could raise the value. r²SCAN tends to overestimate metals' moments. Above about 300 µΩ·cm, localisation and the functionals' too small gaps matter, so the true value may be far higher. The perfect crystal should give zero, but gives 310 µΩ·cm in PBEsol, 370 µΩ·cm in r²SCAN and 290 µΩ·cm in LDA, as the fit can take low transitions between a crystal's own bands for scattering. But these cells' spectrum in PBEsol is flat on average up to 0.3 eV, and each method's value is within 10% of what its lowest 0.05 eV gives with no fit, so the fit probably doesn't err so here. The perfect crystal has few or slow carriers, which so few k-points sample poorly, so with few or weak defects the value may be off severalfold. ", "PBEsol": 402.0, "r²SCAN": 461.0, "LDA": 397.0}, {"member": "O between the sites", "note": "Its moments began parallel, and its electrons' spins never flip. Unaligned moments or spin–orbit coupling could raise the value. r²SCAN tends to overestimate metals' moments. The perfect crystal should give zero, but gives 310 µΩ·cm in PBEsol, 370 µΩ·cm in r²SCAN and 290 µΩ·cm in LDA, as the fit can take low transitions between a crystal's own bands for scattering. So the method may not resolve this value, which could be much too high. The perfect crystal has few or slow carriers, which so few k-points sample poorly, so with few or weak defects the value may be off severalfold.", "PBEsol": 438.0, "r²SCAN": 545.0, "LDA": 419.0}, {"member": "P on sites of Si", "note": "This method couldn't resolve the resistivity, so none is given. The perfect crystal should give zero, but on average over the functionals it gives over half as much as these cells, as the fit can take low transitions between a crystal's own bands for scattering."}, {"member": "Si on sites of Co", "note": "This method couldn't resolve the resistivity, so none is given. The perfect crystal should give zero, but on average over the functionals it gives over half as much as these cells, as the fit can take low transitions between a crystal's own bands for scattering. A relaxation stopped early, with forces of up to 0.08 eV/Å and pressures of up to 0.6 GPa."}, {"member": "vacancies on sites of Co", "note": "The perfect crystal should give zero, but gives 370 µΩ·cm in r²SCAN, 310 µΩ·cm in PBEsol and 290 µΩ·cm in LDA, as the fit can take low transitions between a crystal's own bands for scattering. So the method may not resolve this value, which could be much too high. The perfect crystal has few or slow carriers, which so few k-points sample poorly, so with few or weak defects the value may be off severalfold.", "r²SCAN": 365.0, "PBEsol": 341.0, "LDA": 335.0}, {"member": "vacancies on sites of Si", "note": "This method couldn't resolve the resistivity, so none is given. The perfect crystal should give zero, but on average over the functionals it gives over half as much as these cells, as the fit can take low transitions between a crystal's own bands for scattering. A relaxation stopped early, with forces of up to 0.34 eV/Å and pressures of up to 0.3 GPa."}], "agreement": {"margin": 2.0, "all methods": {"on_each_member's_sign": {"agree": 4, "disagree": 0}, "on_each_pair's_order": {"agree": 6, "disagree": 0}}, "r²SCAN against PBEsol": {"on_each_member's_sign": {"agree": 4, "disagree": 0}, "on_each_pair's_order": {"agree": 6, "disagree": 0}, "mean_difference": 56.8, "mean_absolute_difference_as_percent_of_the_mean_size": 14.7, "mean_absolute_difference_in_changes_between_members_as_percent_of_their_mean_size": 83.4}, "LDA against PBEsol": {"on_each_member's_sign": {"agree": 4, "disagree": 0}, "on_each_pair's_order": {"agree": 6, "disagree": 0}, "mean_difference": -8.5, "mean_absolute_difference_as_percent_of_the_mean_size": 2.2, "mean_absolute_difference_in_changes_between_members_as_percent_of_their_mean_size": 14.2}}}]}